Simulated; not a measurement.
{"reaction": "Zr(MeCp)2Me(OMe) + NH3 → Zr(MeCp)2(NH2)(OMe) + CH4", "what": "Exchange of Me in methoxo(methyl)bis(methylcyclopentadienyl)zirconium with NH3, in the gas", "ligands": {"MeCp": "methylcyclopentadienyl", "Me": "methyl", "OMe": "methoxo", "NH2": "amido"}, "about": "Each species is calculated as one uncharged molecule in vacuum, in its lowest form found, whatever its form in a real solid, liquid or vapour. Molecules are chosen to fill series, and some have never been made.", "series": ["Exchange of Me in Zr(MeCp)2Me(OMe) with a co-reactant, in the gas"], "method": {"program": "The DFT code, in Gaussian basis sets, with all electrons and scalar relativity (X2C).", "structures": "Shapes, conformers and spins were searched with the learned potential OrbMol-v2. The lowest few of each spin were then relaxed in PBE0-D3(BJ), which also gave the harmonic vibrations. That used x2c-TZVPPall on C and H, and the energies' basis on other atoms.", "energies": "Single points on those structures, each with a search for lower electronic states, in x2c-TZVPPall (quadruple zeta from K on) with added diffuse functions, and with no counterpoise correction. Open shells are unrestricted, and so is a singlet where that lowers it. Each species has the spin that is lowest in ωB97M-V, which is the main method. ωB97M(2) is a double hybrid.", "CCSD(T)": "On restricted Hartree–Fock orbitals, in x2c-TZVPPall, plus MP2's change on going to x2c-QZVPPall with added diffuse functions. Hf to Hg instead have cc-pwCVTZ-PP and cc-pwCVQZ-PP, with core potentials. The valence is correlated, with any shells just under it, and the rest is frozen. It isn't extrapolated to a complete basis.", "thermal_terms": "An ideal gas at 1 bar, of rigid rotors with PBE0-D3(BJ)'s unscaled harmonic vibrations. The entropy of modes under about 100 cm⁻¹ is damped by Grimme's formula. Only one conformer counts, so entropies and free energies of floppy molecules are rough. All the methods share these terms, and the spin–orbit shift.", "charges_and_bond_orders": "Intrinsic charges and spin populations come from the DFT code's own form of intrinsic atomic orbitals, and bond orders are Wiberg–Mayer indices in similar orbitals.", "spin_orbit_coupling": "Its shift is that of self-consistent two-component PBE0, in a triple-zeta basis with spin–orbit core potentials on heavy atoms. A light degenerate radical has its first-order lowering instead, and a free F, Cl or Br atom has its hydride's shift plus that lowering (an atom's from the DFT code's built-in PBE atom)."}, "check_against_measurements": "This reaction counts as unchecked, as the check had too few cases like it. On 30 measured exchange enthalpies (nearly all the mean, per ligand, of replacing all of a centre's halides, methyls or hydrides with HF or water), ωB97M-V is off by a mean of 5 kJ/mol (11%), and passes the marks that were set beforehand.", "check_of_the_search": "Of 139 random reactions that were searched again, with 2.5 times the effort and other random starts, 0 of 263 species and 2 of 32 saddles came out over 4 kJ/mol lower. The largest fall in a barrier was 41 kJ/mol (13%). The reaction enthalpies moved by a mean of 0.1 kJ/mol (0.04%). That leaves out 1 whose repeat hadn't ended.", "products_less_reactants": {"enthalpy_at_298_K_kJ_per_mol": {"ωB97M-V": -88.1, "PBE0-D3(BJ)": -85.0, "r²SCAN-D4": -93.6, "ωB97M(2)": -89.8, "CCSD(T)": -87.8}, "agreement": "The 5 values agree on its sign. They span 9 kJ/mol, or 10% of ωB97M-V's.", "its_parts_kJ_per_mol": {"ωB97M-V electronic energy": -87.3, "spin–orbit shift": 0.0, "PBE0-D3(BJ) zero-point energy": -0.3, "heating to 298 K": -0.5}, "PBE0-D3(BJ)_entropy_at_298_K_J_per_mol_K": -11, "ωB97M-V_Gibbs_energy_at_1_bar_kJ_per_mol": {"298 K": -85, "500 K": -83, "700 K": -81}, "D3(BJ)_dispersion's_part_of_PBE0's_value_kJ_per_mol": 3.0}, "barrier": {"path": "One step, in the reactant's spin, in which one molecule of the co-reactant binds to the centre, and passes a hydrogen to the leaving ligand's donor atom. No other mechanism was searched, and one may be faster. Any complex of the two reactants isn't calculated here. Where a Lewis acid meets a base such as NH3 or H2O, the barrier from their complex can be higher by 100 kJ/mol or more.", "search": "It's the lowest found in 40 tries with the learned potential OrbMol-v2, refined in PBE0-D3(BJ). Only the potential's own saddle, which lies close by, was followed downhill to both sides.", "check_against_measurements": "This kind of step is unchecked, as the check had no such case. A check on 9 measured activation energies (of β-hydride elimination from alkyls of B, Al and Ga, and of the decay of SiH4, Si2H6 and GeH4) missed its marks, as only 5 gave a saddle in PBE0. With ωB97M-V added for such saddles, 9 of the same cases give one, and ωB97M-V is off by a mean of 10 kJ/mol (6.3%), and most on Si2H6, whose saddle lies under its products. Its changes between like molecules are 83% off, and too few are clear for a verdict.", "from_the_separate_reactants_to_the_saddle_without_tunnelling": {"enthalpy_at_298_K_kJ_per_mol": {"ωB97M-V": 89.8, "PBE0-D3(BJ)": 82.2, "r²SCAN-D4": 75.1, "ωB97M(2)": 91.4, "CCSD(T)": 90.7}, "agreement": "The 5 values agree on its sign. They span 16 kJ/mol, or 18% of ωB97M-V's.", "its_parts_kJ_per_mol": {"ωB97M-V electronic energy": 98.2, "spin–orbit shift": 0.0, "PBE0-D3(BJ) zero-point energy": -3.7, "heating to 298 K": -4.7}, "PBE0-D3(BJ)_entropy_at_298_K_J_per_mol_K": -162, "ωB97M-V_Gibbs_energy_at_1_bar_kJ_per_mol": {"298 K": 138, "500 K": 171, "700 K": 202}, "D3(BJ)_dispersion's_part_of_PBE0's_value_kJ_per_mol": -18.3}, "saddle_in_PBE0-D3(BJ)": {"imaginary_wavenumber_cm⁻¹": 1341, "breaking": [{"bond": "N–H", "length_Å": 1.316, "order": 0.41}, {"bond": "Zr–C", "length_Å": 2.588, "order": 0.32}], "forming": [{"bond": "C–H", "length_Å": 1.384, "order": 0.43}, {"bond": "Zr–N", "length_Å": 2.309, "order": 0.48}], "moving_hydrogen's_intrinsic_charge_e": 0.25, "centre's_intrinsic_charge_e": 1.41, "atoms_Å": "Zr 0.000 0.000 0.000; C -1.691 -0.763 -1.750; C -2.409 -0.757 -0.533; C -3.573 0.113 -0.206; C -1.848 -1.765 0.277; C -0.796 -2.378 -0.428; C -0.700 -1.762 -1.692; H -1.901 -0.126 -2.594; H -3.531 0.461 0.825; H -4.511 -0.432 -0.343; H -3.603 0.988 -0.856; H -2.156 -2.006 1.283; H -0.169 -3.172 -0.053; H 0.018 -1.987 -2.463; C -0.327 2.430 -0.677; C 0.736 2.479 0.247; C 0.719 3.149 1.574; C 1.814 1.776 -0.325; C 1.443 1.354 -1.624; C 0.120 1.758 -1.840; H -1.313 2.839 -0.516; H 0.931 4.216 1.467; H 1.472 2.727 2.242; H -0.256 3.037 2.047; H 2.771 1.613 0.150; H 2.051 0.790 -2.312; H -0.449 1.601 -2.741; C 1.210 -0.826 2.133; H 1.264 0.175 2.566; H 0.353 -1.347 2.563; H 2.104 -1.366 2.465; C -1.624 0.502 2.761; O -1.040 0.740 1.539; H -0.879 0.419 3.563; H -2.216 -0.427 2.779; H -2.303 1.323 3.029; N 1.904 -1.232 -0.435; H 1.638 -1.102 0.847; H 1.898 -2.190 -0.749; H 2.795 -0.819 -0.661"}}, "rates": {"method": "Transition-state theory for this one path, with no tunnelling or recrossing, for a free precursor molecule in 100 Pa of the co-reactant. It's capped where the step or its reverse would outrun the collisions of hard spheres 5 Å across. Where the two bind by over about 90 kJ/mol, most of the precursor can be held as their complex, and reacts more slowly than this. It's the forward rate alone, in the high-pressure limit, so a small molecule at a reactor's pressure can be far slower, and a surface far faster. The rates aren't checked against measurements, and an error of 10 kJ/mol changes one 8-fold at 300 °C. The methods share their entropies, whose error can be tenfold too, and isn't in the spread.", "200 °C": {"log10_of_the_rate_per_s": {"ωB97M-V": -8.4, "PBE0-D3(BJ)": -7.5, "r²SCAN-D4": -6.8, "ωB97M(2)": -8.6, "CCSD(T)": -8.5}, "spread_across_methods_in_powers_of_ten": 1.8, "in_ωB97M-V": {"set_by": "the saddle", "ΔH_kJ_per_mol": 91, "log10_of_the_prefactor_of_exp(−ΔH/RT)_per_s": 1.6}}, "300 °C": {"log10_of_the_rate_per_s": {"ωB97M-V": -6.5, "PBE0-D3(BJ)": -5.8, "r²SCAN-D4": -5.2, "ωB97M(2)": -6.7, "CCSD(T)": -6.6}, "spread_across_methods_in_powers_of_ten": 1.5, "in_ωB97M-V": {"set_by": "the saddle", "ΔH_kJ_per_mol": 92, "log10_of_the_prefactor_of_exp(−ΔH/RT)_per_s": 1.8}}, "400 °C": {"log10_of_the_rate_per_s": {"ωB97M-V": -5.2, "PBE0-D3(BJ)": -4.6, "r²SCAN-D4": -4.1, "ωB97M(2)": -5.3, "CCSD(T)": -5.3}, "spread_across_methods_in_powers_of_ten": 1.3, "in_ωB97M-V": {"set_by": "the saddle", "ΔH_kJ_per_mol": 93, "log10_of_the_prefactor_of_exp(−ΔH/RT)_per_s": 2.0}}}, "species": [{"species": "Zr(MeCp)2Me(OMe)", "name": "methoxo(methyl)bis(methylcyclopentadienyl)zirconium", "formula": "C14H20OZr", "spin": "singlet", "starts_relaxed": {"by the learned potential": 32, "by DFT, until clearly higher": 2}, "in_PBE0-D3(BJ)": {"bonds_to_the_centre": [{"ligand": "MeCp", "count": 1, "binds": "by 5 of its 5 possible donor atoms", "distances_Å": {"Zr–C": [2.515, 2.541, 2.551, 2.553, 2.57]}, "sum_of_those_bonds'_orders": 1.12, "ligand's_intrinsic_charge_e": -0.31}, {"ligand": "MeCp", "count": 1, "binds": "by 5 of its 5 possible donor atoms", "distances_Å": {"Zr–C": [2.51, 2.522, 2.533, 2.543, 2.562]}, "sum_of_those_bonds'_orders": 1.15, "ligand's_intrinsic_charge_e": -0.29}, {"ligand": "Me", "count": 1, "distances_Å": {"Zr–C": 2.281}, "bond_order": 0.82, "relaxed_force_constant_N_per_m": 157, "ligand's_intrinsic_charge_e": -0.38}, {"ligand": "OMe", "count": 1, "distances_Å": {"Zr–O": 1.939}, "bond_order": 0.98, "relaxed_force_constant_N_per_m": 307, "ligand's_intrinsic_charge_e": -0.36}], "angles_degrees": {"C–Zr–MeCp": [103], "C–Zr–O": [98], "MeCp–Zr–MeCp": [130], "MeCp–Zr–O": [108, 109]}, "centre's_charge_e": {"intrinsic": 1.34, "Bader": 2.21}, "dipole_moment_D": 1.72, "highest_filled_level_eV": -6.19, "orbital_gap_eV": 5.75, "zero_point_energy_kJ_per_mol": 790.4, "entropy_at_298_K_J_per_mol_K": 577, "strongest_harmonic_infrared_bands_[cm⁻¹,km/mol]": [[807, 157], [821, 82], [1215, 386], [2982, 122], [3051, 101]], "atoms_Å": "Zr 0.000 0.000 0.000; C -1.431 -0.996 -1.813; C -2.045 -1.429 -0.616; C -3.398 -1.047 -0.125; C -1.136 -2.287 0.027; C 0.014 -2.426 -0.788; C -0.175 -1.641 -1.933; H -1.876 -0.330 -2.538; H -3.427 -1.022 0.964; H -4.147 -1.767 -0.466; H -3.692 -0.063 -0.493; H -1.287 -2.750 0.991; H 0.884 -3.021 -0.556; H 0.518 -1.530 -2.752; C 0.318 2.400 -0.744; C 1.297 2.195 0.251; C 1.376 2.875 1.575; C 2.206 1.238 -0.252; C 1.796 0.862 -1.546; C 0.619 1.578 -1.851; H -0.534 3.058 -0.658; H 2.086 3.707 1.542; H 1.710 2.190 2.356; H 0.408 3.277 1.873; H 3.069 0.859 0.273; H 2.295 0.152 -2.186; H 0.056 1.518 -2.769; C 1.390 -0.980 1.521; H 1.765 -0.230 2.225; H 0.830 -1.722 2.096; H 2.258 -1.485 1.087; C -2.056 1.685 1.907; O -1.277 0.758 1.247; H -1.771 1.747 2.964; H -3.118 1.415 1.863; H -1.949 2.688 1.473"}}, {"species": "NH3", "name": "ammonia", "formula": "H3N", "smiles": "N", "spin": "singlet"}, {"species": "Zr(MeCp)2(NH2)(OMe)", "name": "amido(methoxo)bis(methylcyclopentadienyl)zirconium", "formula": "C13H19NOZr", "spin": "singlet", "starts_relaxed": {"by the learned potential": 32, "by DFT, until clearly higher": 2}, "in_PBE0-D3(BJ)": {"bonds_to_the_centre": [{"ligand": "MeCp", "count": 1, "binds": "by 5 of its 5 possible donor atoms", "distances_Å": {"Zr–C": [2.53, 2.532, 2.544, 2.556, 2.591]}, "sum_of_those_bonds'_orders": 1.12, "ligand's_intrinsic_charge_e": -0.31}, {"ligand": "MeCp", "count": 1, "binds": "by 5 of its 5 possible donor atoms", "distances_Å": {"Zr–C": [2.512, 2.524, 2.54, 2.559, 2.603]}, "sum_of_those_bonds'_orders": 1.13, "ligand's_intrinsic_charge_e": -0.31}, {"ligand": "NH2", "count": 1, "distances_Å": {"Zr–N": 2.069}, "bond_order": 0.99, "relaxed_force_constant_N_per_m": 261, "ligand's_intrinsic_charge_e": -0.35}, {"ligand": "OMe", "count": 1, "distances_Å": {"Zr–O": 1.971}, "bond_order": 0.88, "relaxed_force_constant_N_per_m": 226, "ligand's_intrinsic_charge_e": -0.41}], "angles_degrees": {"MeCp–Zr–MeCp": [130], "MeCp–Zr–N": [104, 105], "MeCp–Zr–O": [105, 107], "N–Zr–O": [103]}, "centre's_charge_e": {"intrinsic": 1.38, "Bader": 2.3}, "dipole_moment_D": 0.98, "highest_filled_level_eV": -6.1, "orbital_gap_eV": 5.88, "zero_point_energy_kJ_per_mol": 763.3, "entropy_at_298_K_J_per_mol_K": 573, "strongest_harmonic_infrared_bands_[cm⁻¹,km/mol]": [[403, 104], [580, 100], [810, 186], [1202, 310], [2966, 141]], "atoms_Å": "Zr 0.000 0.000 0.000; C -0.667 -0.641 -2.382; C -1.213 0.645 -2.198; C -2.658 0.998 -2.189; C -0.132 1.530 -2.013; C 1.078 0.801 -2.144; C 0.745 -0.541 -2.371; H -1.240 -1.547 -2.519; H -3.023 1.140 -3.209; H -2.833 1.920 -1.635; H -3.248 0.213 -1.718; H -0.219 2.593 -1.836; H 2.075 1.207 -2.074; H 1.441 -1.358 -2.479; C 0.598 0.442 2.449; C 1.749 -0.176 1.919; C 2.359 -1.451 2.385; C 2.265 0.682 0.925; C 1.461 1.845 0.878; C 0.430 1.695 1.820; H -0.042 0.023 3.211; H 1.626 -2.082 2.892; H 2.786 -2.017 1.557; H 3.159 -1.248 3.102; H 3.144 0.490 0.328; H 1.610 2.694 0.229; H -0.374 2.392 2.000; N 0.265 -2.043 0.184; H 0.542 -2.546 1.013; H 0.025 -2.715 -0.529; C -2.714 0.286 1.666; O -1.865 0.268 0.579; H -2.871 -0.723 2.069; H -3.696 0.688 1.385; H -2.326 0.911 2.484"}}, {"species": "CH4", "name": "methane", "formula": "CH4", "smiles": "C", "spin": "singlet"}], "run_times": ["search over shapes, conformers and spins, with the learned potential OrbMol-v2, 4 runs (4 to 36 atoms): 11 to 400 s each on 4 vCPUs (AMD EPYC).", "PBE0-D3(BJ) relaxations and vibrations, in the DFT code, 2 runs (35 to 36 atoms): 672 to 821 s each on 16 vCPUs (AMD EPYC).", "single points in four functionals, with PBE0's charges and bond orders, in the DFT code, 3 runs (35 to 40 atoms): 350 to 378 s each on 16 vCPUs (AMD EPYC).", "PBE0-D3(BJ) relaxations and vibrations, in the DFT code, 2 runs (4 to 5 atoms): 7 s each on 4 vCPUs (AMD EPYC).", "single points in four functionals, with PBE0's charges and bond orders, in the DFT code, 2 runs (4 to 5 atoms): 14 to 15 s each on 4 vCPUs (AMD EPYC).", "PBE0 single points without and with spin–orbit coupling, in the DFT code, 3 runs (35 to 40 atoms): 46 to 76 s each on 16 vCPUs (AMD EPYC).", "CCSD(T) in a triple-zeta basis, and MP2 in a quadruple-zeta one, in the DFT code, 3 runs (35 to 40 atoms): 129 to 224 s each on one H100.", "PBE0 single points without and with spin–orbit coupling, in the DFT code, 2 runs (4 to 5 atoms): 3 s each on 4 vCPUs (AMD EPYC).", "CCSD(T) in a triple-zeta basis, and MP2 in a quadruple-zeta one, in the DFT code, 2 runs (4 to 5 atoms): 3 to 5 s each on 4 vCPUs (AMD EPYC).", "search for the saddle point, with the learned potential OrbMol-v2 (40 atoms): 2,686 s on 4 vCPUs (AMD EPYC).", "PBE0-D3(BJ) saddle search and vibrations, in the DFT code (40 atoms): 548 s on 16 vCPUs (AMD EPYC)."]}